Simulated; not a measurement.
{"formula": "ScFe6Ge6", "space_group": "P6/mmm", "property": "Bader charges", "method": {"name": "r²SCAN, with Bader's analysis of the density", "program": "our DFT code", "known_error": "In our tests on over 100 crystals, our DFT code's and VASP's mean charges of an element differed by 0.01 e in the median, and by about 0.3 e at most, in perchlorates, where our DFT code's match a calculation with all the electrons."}, "notes": ["Sites are numbered by element in the order of the structure's list, and are given only where an element's atoms differ by 0.05 e or more.", "A Bader charge is not an oxidation state: in a salt it's usually smaller, and in an alloy it also counts how the atoms share the space.", "Our own script averages the atoms' charges, and gives any maximum of the density on a bond between two like atoms of a non-metal or metalloid to those atoms.", "Electrons between the atoms, as in an electride, count as an atom's unless the density has a maximum there.", "The remaining notes are on the crystal's structure and ground state.", "r²SCAN can give a metal moments that are too large, or that the real one lacks, and can choose the wrong order."], "structure": {"cell": {"a": 5.065, "c": 8.101}, "sites": [["Sc", "1a", 0, 0, 0], ["Fe", "6i", 0.5, 0, 0.2491], ["Ge", "2c", "1/3", "2/3", 0], ["Ge", "2d", "1/3", "2/3", 0.5], ["Ge", "2e", 0, 0, 0.3414]], "relaxed_in": "r²SCAN", "starting_structure": "a calculated one from the Materials Project"}, "values": {"mean_charges_e": {"Sc": 1.53, "Fe": 0.14, "Ge": -0.39}, "charges_of_unlike_sites_e": {"Ge1": -0.66, "Ge2": -0.16, "Ge3": -0.37}, "mean_basin_volumes_Å3": {"Sc": 10.9, "Fe": 11.5, "Ge": 16.6}}, "ground_state": {"method": "r²SCAN", "program": "our DFT code", "energy_above_hull_meV_per_atom": 0, "magnetic_order": "antiferromagnetic"}, "run_times": {"this_property": ["Our DFT code, r²SCAN single point with Bader charges (13 atoms, 600 k-points, spin-polarised): 40 s on 16 vCPUs (AMD EPYC)."]}}